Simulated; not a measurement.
{"formula": "K2SnSi6O15", "space_group": "P-1", "property": "refractive index and optical absorption", "method": {"name": "r²SCAN by independent particles, moved to HSE06's gap, without excitons, local fields, phonons or spin–orbit coupling", "program": "dft", "known_error": "In our tests on 54 crystals with direct gaps over 1.2 eV, it missed the refractive index measured below the gap by 3% on average, while Abbe numbers were about a quarter too high, and absorption near the edge was often only half the measured."}, "notes": ["The onsets share the error of HSE06's gap. In our tests on 19 crystals other than halides to which it gave over 6 eV, HSE06 missed the measured gap, mostly an edge of absorption, by 0.65 eV on average, and was usually too narrow.", "Coordinates of k are in the reciprocal axes of the conventional cell.", "The remaining notes are on the crystal's structure and ground state.", "The gap in r²SCAN is typically 20 to 30% too narrow, by our tests."], "values": {"refractive_index_at_long_wavelengths": 1.56, "electronic_permittivity": 2.43, "refractive_index_at_589_nm": 1.57, "birefringence_at_long_wavelengths": 0.009, "birefringence_at_589_nm": 0.009, "abbe_number": 77, "onset_of_direct_absorption_at_1_per_μm_eV": 6.96, "onset_above_band_gap_eV": 0.65, "onset_of_direct_absorption_at_10_per_μm_eV": 7.75, "direct_absorption_at_589_nm_per_μm": 0, "efficiency_of_an_ideal_solar_cell_0.5_μm_thick_by_direct_absorption_percent": 0.0}, "structure": {"cell": {"a": 6.962, "b": 7.325, "c": 7.59, "alpha": 99.57, "beta": 105.78, "gamma": 112.98}, "sites": [["K", "2i", 0.2935, 0.7174, 0.8108], ["Sn", "1a", 0, 0, 0], ["Si", "2i", 0.1517, 0.8361, 0.3708], ["Si", "2i", 0.3053, 0.1946, 0.7463], ["Si", "2i", 0.3147, 0.4995, 0.3166], ["O", "1h", 0.5, 0.5, 0.5], ["O", "2i", 0.1078, 0.2775, 0.1981], ["O", "2i", 0.1156, 0.2675, 0.6591], ["O", "2i", 0.1894, 0.9151, 0.1946], ["O", "2i", 0.2191, 0.6513, 0.4005], ["O", "2i", 0.2773, 0.1113, 0.9238], ["O", "2i", 0.2928, 0.0166, 0.5779], ["O", "2i", 0.449, 0.6038, 0.1835]], "relaxed_in": "r²SCAN", "starting_structure": "a guess, made by putting other elements into another crystal's structure, and relaxing or resizing it with learned potentials"}, "ground_state": {"method": "r²SCAN", "program": "dft", "energy_above_hull_meV_per_atom": 0, "magnetic_order": "none"}, "notes_on_the_results": {"notes": ["Every transition is moved up by 1.15 eV, which makes the least direct gap 6.62 eV, as in HSE06. The band gap in HSE06 is 6.31 eV, and without phonons nothing is absorbed between the two.", "The transition across r²SCAN's least direct gap, at a point near k = (0, 0.06, 0.03), is weak: its Kane energy 2|p|²/m is 0.06 eV, as a mean over polarisations. The first transition at that point whose mean Kane energy is 1 eV or more lies 1.47 eV higher.", "Direct absorption that is under 1 per μm, but can still matter in a thick piece, begins at the least direct gap of 6.62 eV.", "Some polarisation reaches 1 per μm at 6.85 eV, and at 7.25 eV all of them do, a spread of 0.40 eV. The first polarisation lies at 41° from c and the last at 43° from c, 83° apart.", "Up to 14 eV, the mean ε₂, smoothed by 0.1 eV, has peaks of 0.83 at 8.6 eV and 2.9 at 11.9 eV."]}, "run_times": {"this_property": ["HSE06 single point with band energies (24 atoms, 3×3×3 k-mesh, bands at 8 k-points): 26 s on 16 vCPUs (Intel Xeon).", "r²SCAN single point with independent-particle optics (24 atoms, 4×4×4 k-mesh, 144 bands, k·p interpolation between the k-points): 50 s on 16 vCPUs (Intel Xeon).", "r²SCAN single point with independent-particle optics (24 atoms, 4×4×4 k-mesh, 1 k-point for the optics, 45 empty bands): 22 s on 16 vCPUs (Intel Xeon).", "Together these used 26 vCPU-minutes."]}}